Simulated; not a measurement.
{"formula": "RbPb2P5O15", "space_group": "Pc", "property": "band gap under pressure", "method": {"name": "r²SCAN, from cells of slightly less and more volume with the shape and atoms relaxed, at 0 K", "program": "dft", "known_error": "In our tests of r²SCAN on nine mostly stiff crystals without moments, the gap's dE/d ln V was on average 1.0 eV from the measured one and its dE/dP 7 meV per GPa, though a soft crystal's error per GPa can be many times that."}, "notes": ["The slopes leave out spin–orbit coupling, which can change them.", "The remaining notes are on the crystal's structure and ground state.", "The gap in r²SCAN is typically 20 to 30% too narrow, by our tests.", "With spin–orbit coupling a gap in r²SCAN is usually too narrow, so it needn't be nearer the real one than the gap without."], "caution": "Some of these results are doubtful; see the notes after them.", "values": {"gap_slope_with_pressure_meV_per_GPa": null, "gap_slope_with_log_volume_eV": null, "least_direct_gap_slope_with_log_volume_eV": null, "hydrostatic_bulk_modulus_GPa": null}, "structure": {"cell": {"a": 8.582, "b": 7.149, "c": 13.67, "beta": 128.18}, "sites": [["Rb", "2a", 0.0072, 0.1396, 0.0059], ["Pb", "2a", 0.19, 0.3326, 0.3681], ["Pb", "2a", 0.596, 0.3517, 0.2851], ["P", "2a", 0.1044, 0.3957, 0.6029], ["P", "2a", 0.4061, 0.1401, 0.992], ["P", "2a", 0.4298, 0.1516, 0.7887], ["P", "2a", 0.7675, 0.3607, 0.6168], ["P", "2a", 0.8166, 0.0358, 0.1959], ["O", "2a", 0.019, 0.4328, 0.471], ["O", "2a", 0.2079, 0.447, 0.1945], ["O", "2a", 0.2461, 0.2182, 0.6496], ["O", "2a", 0.2977, 0.0329, 0.4786], ["O", "2a", 0.3413, 0.2106, 0.861], ["O", "2a", 0.3895, 0.3014, 0.0551], ["O", "2a", 0.4377, 0.0562, 0.2841], ["O", "2a", 0.5741, 0.3542, 0.4893], ["O", "2a", 0.6041, 0.2705, 0.834], ["O", "2a", 0.6338, 0.0929, 0.0575], ["O", "2a", 0.799, 0.1116, 0.2904], ["O", "2a", 0.7918, 0.1849, 0.6985], ["O", "2a", 0.8268, 0.4724, 0.1976], ["O", "2a", 0.9338, 0.3067, 0.6021], ["O", "2a", 0.9984, 0.0843, 0.2099]], "relaxed_in": "r²SCAN", "starting_structure": "a measured one from the Crystallography Open Database"}, "ground_state": {"method": "r²SCAN", "program": "dft", "energy_above_hull_meV_per_atom": 10, "band_gap_eV": 4.87, "band_gap_with_spin_orbit_eV": 4.39, "magnetic_order": "none"}, "notes_on_the_results": {"notes": ["Under pressure the structure rearranges, with atoms moving by up to 0.16 Å, so the numbers that follow may be far off, and don't count as results. With 2% less and more volume (steps of 0.02 in ln V), and the shape and atoms relaxed, the pressure changes by +0.80 and −0.51 GPa, which is a bulk modulus of 32.8 GPa. Each 1% of volume changes a by 0.15%, b by 0.30% and c by 0.35%, and the angles too. The r²SCAN gap changes by −28 meV when squeezed and by +88 meV when stretched. Those make no single slope. The squeezed side alone gives a dE/d ln V of 1.41 eV and the stretched side 4.42, and neither counts as a result. The least direct gap changes by −19 meV when squeezed and by +88 meV when stretched. Those make no single slope. The squeezed side alone gives a dE/d ln V of 0.95 eV and the stretched side 4.42, and neither counts as a result.", "Its elastic constants didn't settle whether the structure is mechanically stable, and these results are for it with its symmetry kept.", "The remaining notes are on the crystal's structure and ground state.", "The ground state's band edges weren't searched for again with spin–orbit coupling, so its gap with that may be too wide."]}, "run_times": {"this_property": ["r²SCAN relaxation in a fixed cell, 9 runs (46 atoms, 72 k-points): from 94 s (2 steps) to 6.0 min (8 steps) on 16 vCPUs (Intel Xeon), summing to 34 min.", "r²SCAN single point with band energies, 3 runs (46 atoms, 18 k-points): from 31 s to 2.4 min (both of those: bands at 38 k-points) on 16 vCPUs (Intel Xeon), summing to 3.8 min.", "Together these used 10 vCPU-hours."]}}